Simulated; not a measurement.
{"formula": "Y0.5Bi0.5VO4", "space_group": "I4_1/amd", "property": "random alloy", "of": {"alloy": "Y1-xBixVO4", "x": 0.5}, "method": {"name": "r²SCAN on a special quasirandom cell of 96 atoms, at 0 K and without the entropy of mixing; the gap is HSE06's without spin–orbit coupling, self-consistent on one k-point, plus what a dense mesh adds in the end members, and with degenerate band edges averaged", "program": "Our DFT code, and icet 4.0 for the arrangement"}, "notes": ["The gap with spin–orbit coupling is HSE06's, less the 0.02 eV that the coupling takes from the end members' gaps in r²SCAN, in proportion.", "In our tests two codes' mixing energies differed by up to 1.3 meV per atom, which here would be 0.03 eV in the interaction parameter.", "The distances are means over each shared site's 8 nearest atoms.", "Coordinates of k are in the reciprocal axes of the conventional cell."], "caution": "Some of these results are doubtful; see the notes after them.", "structure": {"origin_choice": 2, "cell": {"a": 7.217, "c": 6.364}, "sites": [[{"Y": 0.5, "Bi": 0.5}, "4a", 0, 0.75, 0.125], ["V", "4b", 0, 0.25, 0.375], ["O", "16h", 0, 0.0675, 0.2036]], "relaxed_in": "r²SCAN", "starting_structure": "one between the relaxed YVO4 and BiVO4, both begun in the structure of YVO4, which is a measured one from the Crystallography Open Database"}, "values": {"band_gap_eV": 4.2, "band_gap_with_spin_orbit_eV": 4.18, "gap_type": null, "bowing_at_this_x_eV": null, "end_members_gaps_in_this_structure_eV": {"YVO4": 4.49, "BiVO4": 3.75}, "mixing_energy_meV_per_atom": 3.3, "interaction_parameter_eV_per_shared_site": 0.08, "formation_energy_eV_per_atom": -2.701, "density_g_per_cm3": 5.29, "volume_Å3_per_atom": 13.81, "volume_above_vegards_law_percent": 0.0, "mean_nearest_neighbour_distances_Å": {"Y–O": 2.38, "Bi–O": 2.43}}, "measured": ["Measured on undoped Bi0.5Y0.5VO4 (alloy, I41/amd): band gap 2.7 eV (diffuse reflectance onset)."], "ground_state": {"method": "r²SCAN", "program": "our DFT code", "energy_above_hull_meV_per_atom": 3}, "repeats": [{"of": "a random alloy's supercell", "report": ["Where the record gives no value, any figure that this repeat has for it isn't a value either.", "VASP and our DFT code each calculated the alloy's cell and its end members' again in r²SCAN, with the atoms held. The cell had fewer k-points than for its values, whose error the two codes share.", "VASP's mixing energy is 0.0 meV per atom lower, and its forces on the cell differ by up to 0.01 eV/Å.", "On those k-points the cell's gap is 3.23 eV in VASP, and 3.22 in our DFT code. HSE06 wasn't repeated."], "run_times": {"this_calculation": ["Our DFT code, r²SCAN single point with band energies (96 atoms, 1 k-point, bands at 2 k-points): 19 s on 16 vCPUs (AMD EPYC).", "Our DFT code, r²SCAN single point with band energies, 2 runs (12 atoms, bands at 2 k-points): 9 s (256 k-points) and 9 s (6×6×6 k-mesh) on 4 vCPUs (AMD EPYC)."]}}], "notes_on_the_results": {"notes": ["The valence top has only 42% of its weight near k = (0, 0, 0.67), unlike an end member's, so the gap counts as neither direct nor indirect. It may be narrower in a larger cell.", "The bowing has no value, since a band edge is unlike the end members'. Taken as they stand, the gaps would give 1.20 eV.", "That figure is of the gap from near k = (0, 0, 0.67) to Γ, which is 4.78 eV in YVO4 and 4.23 in BiVO4.", "The structure is the supercell's average, in YVO4's symmetry, and the atoms lie up to 0.08 Å from its sites. A learned potential took the relaxation's first steps, and DFT finished it.", "The formation energy is relative to rhombohedral Bi, hcp Y (ferromagnetic in r²SCAN, unlike the real metal; the moments lower it by about 40 meV per atom), bcc V and O₂ molecules.", "Another structure of this formula, one from the Materials Project in space group I-4m2, lies 1 meV per atom above the crystal, which counts as a tie, and has nearly the same volume."], "on_the_method": {"known_error": "In our tests on 35 oxides of early transition metals to which it gave over 4 eV, HSE06's gap was always wider than the measured one, mostly an edge of absorption, by 1.0 eV on average."}}, "run_times": {"this_property": ["Our DFT code, r²SCAN single point, 7 runs (12 atoms): from 4 s (4×4×4 k-mesh, spin-polarised) to 10 s (6×6×6 k-mesh) on 4 vCPUs, summing to 49 s.", "Our DFT code, r²SCAN relaxation, 4 runs (12 atoms): from 7 s (4×4×4 k-mesh, 6 steps) to 10 s (4×4×4 k-mesh, 7 steps) on 4 vCPUs, summing to 33 s.", "Our DFT code, r²SCAN relaxation (96 atoms, 2×2×2 k-mesh, 5 steps): 88 s on 16 vCPUs (AMD EPYC).", "Our DFT code, r²SCAN single point with band energies, 8 runs (12 atoms): from 3 s (4×4×4 k-mesh, bands at 9 k-points) to 13 s (4×4×4 k-mesh, bands at 61 k-points) on 4 vCPUs, summing to 62 s.", "Our DFT code, r²SCAN single point with band energies (96 atoms, 1 k-point, bands at 6 k-points): 41 s on 16 vCPUs (AMD EPYC).", "The learned potential PET-OMat, first guess at the structure, which DFT may not use (12 atoms): 11 s on 4 vCPUs (Intel Xeon).", "The learned potential PET-MAD, relaxations of the shaken end members, with the choice of their supercell (96 atoms): 36 s on 4 vCPUs (Intel Xeon).", "Our DFT code, HSE06 single point with band energies, 4 runs (12 atoms, bands at 3 k-points): from 14 s (32 k-points) to 25 s (2×2×2 k-mesh) on 16 vCPUs (AMD EPYC), summing to 78 s.", "icet and the learned potential PET-MAD, search for a special quasirandom structure, and its relaxation to start DFT from (96 atoms): 45 s on 4 vCPUs (AMD EPYC).", "Our DFT code, r²SCAN+SOC single point with band energies, 2 runs (12 atoms, 2×2×2 k-mesh, bands at 3 k-points): 8 to 9 s each on 4 vCPUs (AMD EPYC).", "Our DFT code, HSE06 single point with unfolded bands (96 atoms, 1 k-point, bands at 3 k-points): 18 min on 16 vCPUs (AMD EPYC).", "Together these used 6.1 vCPU-hours.", "Its runs, timed or not, include those on its pure end members."]}}